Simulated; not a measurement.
{"formula": "Na2ZnSi2S6", "space_group": "Cc", "property": "electric field gradients and quadrupole couplings", "method": {"name": "r²SCAN", "program": "dft", "known_error": "In our tests on 74 crystals, 83 quadrupole couplings of various elements lay typically 10% from the measured ones, and within 25% four times in five, though small ones can be far off."}, "notes": ["The gradients are for atoms at rest. Vzz is the tensor's principal value of largest size. A coupling is the size of eQVzz/h, for the isotope's tabulated quadrupole moment Q (Stone, IAEA, INDC(NDS)-0833, 2021). A site's number counts its element's sites in the structure's order.", "The remaining notes are on the crystal's structure and ground state.", "The gap in r²SCAN is typically 20 to 30% too narrow, by our tests."], "caution": "Some of these results are doubtful; see the notes after them.", "structure": {"cell": {"a": 7.268, "b": 12.15, "c": 11.339, "beta": 100.98}, "sites": [["Na", "4a", 0, 0.0073, 0], ["Na", "4a", 0.1123, 0.3, 0.6345], ["Zn", "4a", 0.1676, 0.2439, 0.2922], ["Si", "4a", 0.0407, 0.3599, 0.0178], ["Si", "4a", 0.3714, 0.0236, 0.7666], ["S", "4a", 0.1158, 0.054, 0.2745], ["S", "4a", 0.1165, 0.4316, 0.8584], ["S", "4a", 0.2905, 0.3304, 0.1389], ["S", "4a", 0.3654, 0.2778, 0.4775], ["S", "4a", 0.3745, 0.1883, 0.8167], ["S", "4a", 0.3967, -0.0005, 0.0802]], "relaxed_in": "r²SCAN", "starting_structure": "a guess, made by putting other elements into another crystal's structure, and relaxing or resizing it with learned potentials"}, "values": {"sites": {"Na1": {"Vzz_1e21_V_per_m2": 0.4, "asymmetry": 0.37, "Vzz_axis": "at 52° to its shortest bond (to S)", "isotope": "23Na", "quadrupole_coupling_size_MHz": 1.01, "highest_NQR_line_MHz": 0.514}, "Na2": {"Vzz_1e21_V_per_m2": 0.66, "asymmetry": 0.75, "Vzz_axis": "at 88° to its shortest bond (to S)", "isotope": "23Na", "quadrupole_coupling_size_MHz": 1.66, "highest_NQR_line_MHz": 0.903}, "Zn": {"Vzz_1e21_V_per_m2": -0.81, "asymmetry": 0.71, "isotope": "67Zn", "quadrupole_coupling_size_MHz": 2.4, "highest_NQR_line_MHz": 0.666}, "Si1": {"Vzz_1e21_V_per_m2": 2.42, "asymmetry": 0.95}, "Si2": {"Vzz_1e21_V_per_m2": -2.93, "asymmetry": 0.64}, "S1": {"Vzz_1e21_V_per_m2": 11.1, "asymmetry": 0.67, "isotope": "33S", "quadrupole_coupling_size_MHz": 18.7, "highest_NQR_line_MHz": 10.0}, "S2": {"Vzz_1e21_V_per_m2": -12.8, "asymmetry": 0.74, "isotope": "33S", "quadrupole_coupling_size_MHz": 21.4, "highest_NQR_line_MHz": 11.7}, "S3": {"Vzz_1e21_V_per_m2": -11.4, "asymmetry": 0.86, "isotope": "33S", "quadrupole_coupling_size_MHz": 19.2, "highest_NQR_line_MHz": 10.7}, "S4": {"Vzz_1e21_V_per_m2": 11.3, "asymmetry": 0.65, "isotope": "33S", "quadrupole_coupling_size_MHz": 19.0, "highest_NQR_line_MHz": 10.2}, "S5": {"Vzz_1e21_V_per_m2": 10.7, "asymmetry": 0.77, "isotope": "33S", "quadrupole_coupling_size_MHz": 18.0, "highest_NQR_line_MHz": 9.84}, "S6": {"Vzz_1e21_V_per_m2": -11.8, "asymmetry": 0.9, "isotope": "33S", "quadrupole_coupling_size_MHz": 19.7, "highest_NQR_line_MHz": 11.1}}}, "ground_state": {"method": "r²SCAN", "program": "dft", "energy_above_hull_meV_per_atom": 3, "magnetic_order": "none"}, "notes_on_the_results": {"notes": ["Where the asymmetry is near 1, Vzz's sign and axis say little."]}, "run_times": {"this_property": ["r²SCAN single point with electric field gradients (22 atoms, 81 k-points): 7 s on 16 vCPUs (AMD EPYC)."]}}